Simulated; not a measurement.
{"material": "amorphous TeO₂", "defect": "interstitial Li", "method": "These results are calculated by density functional theory, in the hybrid HSE06 unless a key names another functional. The film is modelled by 6 periodic cells, with no surface, which were chosen from 8 for a low energy and a wide gap. First the learned potential PET-MAD-S 1.6 quenched them from the melt at about 50 K/ps, with springs to keep hot anions from pairing. r²SCAN then aged each by keeping whichever of over 100 local disturbances lowered it, and r²SCAN+rVV10 relaxed it to zero stress. Plain r²SCAN then relaxed its atoms once more. Each site is a random hollow of a cell. The film only relaxes about the defect, and isn't melted or annealed with it, so an impurity that was there during growth may be bonded otherwise. The search can move the defect by a bond or more, and to another place at each charge. Our plane-wave PAW DFT code relaxed each charge at fixed volume and spin, first in r²SCAN (500 eV) from distorted starts and from the neighbouring charges' structures, and then in HSE06 (450 eV) from the best of those, at Γ. Spin–orbit coupling and zero-point motion are left out. Charged cells have Kumagai and Oba's correction, and vertical levels that of Gake et al., both in our own code, with the film's dielectric constants from perturbation theory in r²SCAN, at Γ in one to three of its cells.", "known_error": "In our tests, mostly on vacancies, H and main-group guests in oxides and nitrides, a site's thermodynamic level in HSE06 moved by 0.05 eV in VASP at the same structures (root mean square), by 0.2 in a cell four times as large, and by 0.2 with 60% more starts, which moved a mean of six sites by 0.1. Most hardly moved, and a few by 1 eV or more. Those starts moved HSE06's vertical levels by 0.4 eV, and formation energies in both HSE06 and r²SCAN by 0.2, apart from two sites in Si₃N₄. Where we compared them, HSE06's gaps of such cells lay from about 1.5 eV under measured ones (SiO₂ and AlN) to about 1 over (Nb₂O₅), so whether a level near an edge is in a real film's gap isn't settled.", "check_against_measurements": "In HSE06, eleven vertical levels in amorphous oxides were 0.9 eV from measured absorption, photoemission and detrapping energies (root mean square), which misses our bar of 0.6, though an absorption also has the attraction that these leave out. The error in a change was 1.2 eV, against 2.1 for predicting none. HSE06's thermodynamic levels in two silicate glasses failed against redox potentials in melts: under 80% of pairs were in order, and changes were worse than predicting none. A melt compensates each charge and these cells don't, and the errors follow the defect's charge, by about 1 eV for each unit.", "definitions": "A level is the Fermi level at which two relaxed charges are equal in energy, whatever barrier lies between them. A vertical level keeps the atoms of its first charge, and has no attraction between electron and hole. Each method's edges are its own highest filled and lowest empty levels of the same cell with nothing added. They can be tail states, and they and the film's own traps can lie on the miscoordinated atoms that a fast quench leaves. U is the level at which a charge gains an electron less that at which it loses one. It is given only at sites where every carrier is on or beside the defect, and the spin on the Li changes in both steps with no bond between anions made or broken, so its mean needn't be the difference of the mean levels. A carrier counts as spread if under about half of it lies in a sphere of 15 atoms' volume. So small a cell can't hold a shallow, hydrogen-like state. A state with no unpaired electron is spin-restricted. Each method has its own state of each charge, which is the lowest that it found, except that one with a spread carrier has to be 0.7 eV lower to count, and one with a carrier trapped elsewhere 0.5 eV. Charges that weren't tried can be lower, as the film itself can trap further carriers. A bond is any contact within 0.45 Å of the covalent radii's sum that no third atom bridges at over 80°. Formation energies have the Fermi level at the method's own valence edge, and exchange atoms with bcc Li. They leave out what the glass itself gained, where undoing the defect shows a gain. If the Li held all the change, its formal valence would be the charge. An atom's spin or share is that in its Voronoi cell.", "charges_tried": ["+1", "0"], "site": "3 of 6", "place_angstrom": [12.12, 12.32, 3.77], "the_host_cells_atoms_by_number_of_bonds_in_r2scan": {"O": {"1": 4, "2": 59, "3": 5}, "Te": {"3": 6, "4": 21, "5": 7}}, "structure_before_relaxing_made_from_the_r2scan_host": {"lattice_angstrom": [[11.689, 0.413, 0.108], [0.408, 12.159, -0.186], [0.103, -0.189, 11.283]], "positions_angstrom": {"O1": [3.26, 4.94, 6.33], "O2": [4.18, 8.96, 10.59], "O3": [10.74, 4.18, 10.02], "O4": [5.55, 7.62, 1.23], "O5": [5.64, 3.93, 7.05], "O6": [0.35, 11.66, 9.03], "O7": [6.47, 4.13, 11.32], "O8": [8.82, 3.0, 3.57], "O9": [9.01, 12.42, 3.95], "O10": [1.46, 7.11, 0.15], "O11": [7.77, 5.45, 6.95], "O12": [10.88, 8.06, 4.29], "O13": [7.81, 9.71, 9.44], "O14": [1.95, 4.43, 10.61], "O15": [10.85, 7.01, 6.99], "O16": [8.89, 3.19, 0.95], "O17": [8.99, 0.51, 8.38], "O18": [0.44, 1.87, 5.2], "O19": [8.43, 5.95, 0.67], "O20": [6.99, 1.53, 10.5], "O21": [9.34, 10.75, 6.12], "O22": [8.94, 6.04, 4.64], "O23": [3.32, 7.07, 8.17], "O24": [5.22, 1.36, 7.02], "O25": [9.99, 0.0, 0.33], "O26": [1.69, 9.09, 3.88], "O27": [10.62, 7.76, 0.66], "O28": [4.15, 11.23, 5.41], "O29": [8.18, 9.56, 4.22], "O30": [6.61, 2.47, 1.99], "O31": [1.73, 1.72, 9.94], "O32": [3.09, 8.32, 1.69], "O33": [6.19, 5.41, 9.15], "O34": [1.6, 1.04, 2.68], "O35": [4.72, 3.92, 3.41], "O36": [8.31, 3.49, 9.14], "O37": [-0.43, -0.4, 6.59], "O38": [5.25, 12.32, 0.53], "O39": [4.53, 6.67, 3.9], "O40": [9.64, 10.31, 2.04], "O41": [8.12, 8.68, 0.53], "O42": [9.12, 7.38, 9.28], "O43": [6.41, 10.2, 6.38], "O44": [9.87, 3.98, 5.93], "O45": [3.16, 2.78, 8.02], "O46": [11.67, 6.57, 9.51], "O47": [6.04, 2.11, 4.54], "O48": [1.32, 6.47, 2.78], "O49": [2.12, 3.72, 2.27], "O50": [3.59, 11.19, 2.5], "O51": [4.33, 10.13, 8.07], "O52": [3.75, 5.55, 1.47], "O53": [4.48, 1.19, 9.74], "O54": [6.17, 12.07, 3.06], "O55": [6.7, 7.77, 7.94], "O56": [3.46, 1.34, 4.48], "O57": [1.02, 9.96, -0.29], "O58": [2.28, 9.59, 6.5], "O59": [5.37, 9.34, 3.53], "O60": [10.89, 2.61, 7.91], "O61": [13.44, 7.4, 5.84], "O62": [10.43, 5.86, 2.52], "O63": [10.73, 1.4, 2.59], "O64": [6.58, 7.69, 5.28], "O65": [7.82, 2.35, 6.4], "O66": [0.48, 2.58, 0.81], "O67": [7.73, 11.53, 0.38], "O68": [3.0, 11.38, 9.91], "Te69": [7.51, 4.32, 1.57], "Te70": [2.09, 5.96, 7.38], "Te71": [4.98, 1.97, 2.93], "Te72": [4.38, 9.57, 6.23], "Te73": [6.7, 0.92, 5.91], "Te74": [9.26, 10.42, 0.15], "Te75": [0.16, 5.71, -0.1], "Te76": [0.6, 11.78, -0.38], "Te77": [10.84, 6.19, 4.36], "Te78": [8.11, 4.29, 5.34], "Te79": [9.74, 10.68, 4.1], "Te80": [10.57, 11.31, 7.82], "Te81": [9.13, 7.36, 1.74], "Te82": [5.95, 5.99, 7.35], "Te83": [7.79, 8.96, 6.11], "Te84": [2.77, 12.04, 4.05], "Te85": [2.89, 9.55, 9.37], "Te86": [10.13, 6.02, 8.36], "Te87": [2.26, 3.03, 0.23], "Te88": [6.46, 3.32, 9.58], "Te89": [9.98, 2.54, 9.64], "Te90": [4.12, 3.04, 6.4], "Te91": [8.81, 1.54, 2.38], "Te92": [10.5, 1.92, 6.14], "Te93": [3.95, 7.2, 0.35], "Te94": [7.35, 7.98, 9.83], "Te95": [6.05, 7.59, 3.32], "Te96": [1.2, 8.15, 1.98], "Te97": [6.43, 12.06, 10.26], "Te98": [5.39, 10.77, 1.97], "Te99": [0.35, 2.43, 2.8], "Te100": [0.9, 8.7, 5.53], "Te101": [2.93, 0.85, 8.75], "Te102": [3.2, 5.15, 3.25], "Li103": [12.12, 12.32, 3.77]}}, "gap_in_hse06_ev": 3.94, "gap_in_r2scan_ev": 3.1, "levels": [{"charges": "+1/0", "above_valence_edge_in_hse06_ev": 3.1, "below_conduction_edge_in_hse06_ev": 0.85, "above_valence_edge_in_r2scan_ev": 2.5, "notes_on_hse06": ["Here the spin changes on the atoms beside the Li, and hardly on the Li itself."]}], "vertical_levels": [{"from_charge": "0", "to_charge": "+1", "above_valence_edge_in_hse06_ev": 1.38, "below_conduction_edge_in_hse06_ev": 2.56}], "states_in_hse06": [{"charge": "+1", "unpaired_electrons": 0, "lowest_of_the_charges_tried_at_fermi_levels": "below 3.10 eV", "formation_energy_in_r2scan_ev": -3.75, "correction_included_in_hse06_ev": 0.11, "bonds_of_the_added_Li": "O at 1.89, O at 1.91, O at 2.00, O at 2.09 Å", "other_minima": [{"uncorrected_energy_over_this_in_hse06_ev": 0.24, "unpaired_electrons": 0}], "unpaired_electrons_tried_in_either_method": [0], "starts": {"HSE06": 3, "r²SCAN": 12}, "largest_force_ev_per_angstrom": 0.03, "relaxed_positions_of_atoms_that_moved_over_0.15_angstrom": {"O2": [4.01, 9.01, 10.6], "O3": [10.62, 4.31, 10.13], "O6": [0.06, 11.91, 8.88], "O7": [6.4, 4.14, 11.47], "O8": [8.96, 2.83, 3.48], "O9": [9.21, 12.32, 3.84], "O12": [10.85, 8.18, 4.12], "O13": [7.97, 9.67, 9.45], "O15": [10.78, 7.27, 7.07], "O16": [8.89, 3.21, 0.8], "O17": [8.14, 0.4, 8.0], "O18": [0.06, 1.72, 5.43], "O21": [9.28, 10.49, 6.1], "O22": [8.84, 6.46, 4.75], "O23": [3.37, 6.91, 8.21], "O24": [5.49, 1.47, 7.07], "O25": [9.96, -0.09, 0.16], "O31": [1.85, 1.72, 9.77], "O35": [4.76, 3.93, 3.26], "O36": [8.18, 3.63, 9.24], "O37": [-1.04, -0.34, 6.61], "O39": [4.4, 6.65, 3.76], "O42": [9.05, 7.2, 9.4], "O43": [6.45, 10.08, 6.27], "O44": [9.88, 4.34, 5.66], "O45": [3.29, 2.72, 7.9], "O49": [2.09, 3.64, 2.1], "O50": [3.74, 11.24, 2.5], "O57": [0.94, 9.99, -0.76], "O58": [2.25, 9.78, 6.44], "O60": [10.51, 2.64, 8.04], "O62": [10.26, 5.8, 2.66], "O63": [10.84, 1.28, 2.38], "O64": [6.4, 7.6, 5.19], "O65": [8.08, 2.56, 6.22], "O66": [0.53, 2.47, 0.66], "O68": [2.89, 11.39, 9.71], "Te73": [6.99, 1.06, 6.0], "Te76": [0.52, 11.81, -0.62], "Te77": [10.73, 6.32, 4.44], "Te78": [8.1, 4.59, 5.37], "Te79": [9.8, 10.5, 3.92], "Te80": [9.86, 11.29, 7.73], "Te83": [7.75, 8.75, 5.91], "Te88": [6.35, 3.41, 9.72], "Te89": [9.76, 2.74, 9.92], "Te90": [4.31, 3.04, 6.36], "Te91": [8.92, 1.36, 2.37], "Te92": [11.81, 1.51, 7.27], "Te93": [3.8, 7.25, 0.31], "Te95": [5.92, 7.54, 3.18], "Te99": [0.43, 2.33, 2.6], "Te101": [3.12, 0.82, 8.68], "Li103": [10.32, 14.66, 5.03]}}, {"charge": "0", "unpaired_electrons": 1, "carriers": "on or beside the defect", "lowest_of_the_charges_tried_at_fermi_levels": "above 3.10 eV", "formation_energy_in_r2scan_ev": -1.25, "bonds_of_the_added_Li": "O at 1.84, O at 1.92, O at 1.95, O at 1.97 Å", "atoms_with_most_spin": [{"atom": "Te92", "spin": 0.45, "from_the_added_atom_angstrom": 2.8, "bonds": "O at 1.84, O at 1.93, O at 2.21 Å"}, {"atom": "O60", "spin": 0.1, "from_the_added_atom_angstrom": 2.0, "bonds": "Te at 1.88, Li at 1.95, Te at 2.21 Å"}], "other_minima": [{"uncorrected_energy_over_this_in_hse06_ev": 0.09, "unpaired_electrons": 1, "carriers": "some trapped elsewhere in the film"}], "unpaired_electrons_tried_in_either_method": [1], "starts": {"HSE06": 2, "r²SCAN": 23}, "largest_force_ev_per_angstrom": 0.033, "relaxed_positions_of_atoms_that_moved_over_0.15_angstrom": {"O6": [0.29, 11.69, 8.88], "O11": [7.71, 5.65, 6.96], "O17": [8.68, 0.32, 8.45], "O18": [0.01, 1.75, 5.21], "O20": [7.1, 1.63, 10.55], "O21": [9.28, 10.62, 6.18], "O22": [8.85, 6.28, 4.6], "O24": [5.4, 1.44, 7.06], "O31": [1.89, 1.71, 9.93], "O37": [-0.73, -0.57, 6.52], "O38": [5.41, 12.29, 0.51], "O44": [9.8, 4.31, 5.91], "O50": [3.75, 11.24, 2.42], "O53": [4.65, 1.23, 9.83], "O57": [1.08, 9.99, -0.49], "O60": [10.61, 2.39, 7.81], "O63": [10.7, 1.47, 2.45], "O65": [7.98, 2.39, 6.3], "Te73": [6.86, 0.97, 5.92], "Te76": [0.62, 11.81, -0.55], "Te78": [8.09, 4.56, 5.36], "Te80": [10.26, 11.17, 7.84], "Te84": [2.88, 11.93, 4.02], "Te90": [4.27, 3.04, 6.41], "Te92": [12.24, 1.27, 6.84], "Te97": [6.64, 12.11, 10.28], "Te98": [5.54, 10.79, 1.94], "Te101": [3.15, 0.86, 8.81], "Li103": [10.28, 14.64, 5.82]}}]}